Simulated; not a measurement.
{"formula": "Ca3Si2O7", "space_group": "Ima2", "property": "spin–orbit splittings at the band edges", "method": {"name": "r²SCAN with spin–orbit coupling", "program": "dft", "known_error": "In our tests on 11 semiconductors with no atom heavier than tellurium, r²SCAN's split-off energies were typically 5% under the measured ones (in Carrier and Wei, arXiv:cond-mat/0403409), while its gaps are usually too narrow, and its spin splittings have had only one test against measurement (Sakano et al., arXiv:1205.3005)."}, "notes": ["The bands, and so the gap, were made self-consistent with spin–orbit coupling, with no atom moved.", "Coordinates of k are in the reciprocal axes of the conventional cell.", "The remaining notes are on the crystal's structure and ground state.", "The gap in r²SCAN is typically 20 to 30% too narrow, by our tests."], "values": {"r²SCAN_gap_without_the_coupling_eV": 5.36, "r²SCAN_gap_with_the_coupling_eV": 5.35, "valence_top_at": "near k = (0, 0.25, 0)", "conduction_bottom_at": "Γ", "valence_spin_splitting_meV": 1, "conduction_spin_splitting_meV": 0, "conduction_spin_splitting_coefficient_α_eV_Å": "under 0.05"}, "structure": {"cell": {"a": 21.97, "b": 5.084, "c": 11.436}, "sites": [["Ca", "4a", 0, 0, 0], ["Ca", "4b", 0.25, 0.0011, 0.2984], ["Ca", "8c", 0.1043, 0.5031, 0.23], ["Ca", "8c", 0.1682, 0.5032, 0.5231], ["Si", "4a", 0, 0, 0.2527], ["Si", "4b", 0.25, 0.5728, 0.1092], ["Si", "8c", 0.1004, 0.0588, 0.4204], ["O", "4b", 0.25, 0.2473, 0.6095], ["O", "4b", 0.25, 0.7078, 0.9779], ["O", "8c", 0.041, 0.1878, 0.3429], ["O", "8c", 0.0419, 0.6788, 0.6716], ["O", "8c", 0.0917, 0.1931, 0.5476], ["O", "8c", 0.0962, 0.7426, 0.4156], ["O", "8c", 0.1589, 0.1983, 0.3584], ["O", "8c", 0.1912, 0.7032, 0.176]], "relaxed_in": "r²SCAN", "starting_structure": "a measured one from the Crystallography Open Database"}, "ground_state": {"method": "r²SCAN", "program": "dft", "energy_above_hull_meV_per_atom": 1, "magnetic_order": "none"}, "notes_on_the_results": {"notes": ["Without the coupling, neither edge is a threefold level that lies clear of the other bands, so no split-off energy is given.", "Spins at the valence edge: the band's two branches lie 1.4 meV apart. The edge is a valley away from the k-points at which time reversal makes them meet, so it has no linear coefficient.", "Spins at the conduction edge: the band's two branches lie within 1 meV of each other. Near Γ they have no splitting that is linear in k, or one with a coefficient under 0.05 eV Å."]}, "run_times": {"this_property": ["r²SCAN+SOC single point with band energies (48 atoms, 24 k-points, with a search for the band edges over many further k-points): 4.3 min on 16 vCPUs (AMD EPYC)."]}}